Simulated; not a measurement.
{"material": "amorphous SiO₂/largely crystalline HfO₂ with an oxide layer of W, at 10.9×10¹⁴ cations/cm²", "family": "thinner and thicker dipole layers between amorphous silica and largely crystalline hafnia", "design": {"dopant": "W", "codopant": null, "share": 50, "cations": 12}, "added_cations_1e14_per_cm2": {"W": 10.88}, "method": "Learned potentials made this structure. NEP89 quenched the two films, and PET-MAD relaxed them, and then, with every mass set to 25 u, melted the middle of the stack at 5000 K, held it at 3200 K for 4.5 ps, cooled it to 1400 K in 9 ps and then to 100 K, and relaxed it. r²SCAN at 500 eV (PAW, Γ point, dipole correction) then relaxed it for up to 12 steps, towards 0.12 eV/Å. Atoms tagged 0 stayed where the potentials put them, and those tagged 2 moved as one body. The undoped stacks' and crystalline oxides' values were calculated beforehand in the DFT code, with the same PAW files. A threshold shift is the vacuum step of a blank, which is the same stack with a layer of HfO₂, less this stack's. Each film's order is measured by the strongest Bragg peak of its outermost 12 cations, which is 1 in a perfect crystal. With only that many atoms, even a glass has a sizeable peak by chance. They are mostly atoms that are held during the melt, so either film can be less ordered nearer the layer. A cell counts only if a chain of bonds to oxygen joins the silica to the hafnia. By our own rule, a bond is within 1.25 times the sum of two covalent radii, or 3.1 Å for Ag, Cd, Hg, Tl, Pb, Bi and Po. This test wasn't applied to the blank's cells, or to those of the check against measurements. The blank's layer has as many cations as this one. What HSE06 adds to the blank is taken from a blank with eight.", "check_against_measurements": "At this dose the method failed its check. With La, Al and Y, mean shifts from the blank were 0.37 V off, where predicting no shift gives 0.29, though the three came out in the measured order. From the stack with no layer, which wasn't the check's zero, they were 0.20 V off. The measured values were interpolated or scaled from other doses, and the other elements and quantities are unchecked at this one. No measured shift was compared for W.", "limits": "There is no silicon channel, gate metal or fixed charge, and the layer was put at the interface by hand. The potentials have no explicit long-range electrostatics. PET-MAD's energies favour large dipoles more than r²SCAN's do, so it probably exaggerates differences between layers. The slab's free faces can set its gap. The melt's height is fixed by an assumed volume for each oxide, which the added thickness mostly repeats.", "zero_of_the_shifts": "The blank only adds HfO₂ to HfO₂, which should shift nothing, yet its vacuum step lies 0.41 ± 0.05 V from that of the stack with no layer, for an unknown cause. So the zero of these shifts is unsure by about that much, and those from the blank were mostly more negative than the measured ones. This layer's mean shift is negative from the blank and positive from the stack with no layer, so the calculation doesn't show which way it moves a threshold.", "threshold_shift_of_all_cells_V": {"mean": -0.392, "standard_error": 0.086, "cells": 108, "mean_from_the_stack_with_no_layer": 0.01}, "r2SCAN": {"vacuum_step_hafnia_less_silica_eV": -2.124, "slab_gap_eV": 2.871, "highest_filled_state_shares": {"O": 0.96, "Si": 0.0, "Hf": 0.0, "W": 0.03}, "lowest_empty_state_shares": {"O": 0.36, "Si": 0.0, "Hf": 0.05, "W": 0.59}, "threshold_shift_V": 1.027, "largest_force_left_eV_per_angstrom": 0.317, "dopants": {"W": {"effective_coordination_number": 4.26, "oxygen_bond_angstrom": 1.816, "share_of_its_oxygens_on_Si": 0.21, "share_of_its_oxygens_on_Hf": 0.46}}, "strongest_Bragg_peak_of_the_outermost": {"Hf": 1.0, "Si": 0.63}, "fewest_bonds_to_cut_to_part_the_films": 6, "Si_O_Si_bridges": 43, "oxygens_on_one_Si": 11, "O_O_bonds": 0}, "structure_from_the_learned_potentials": {"cell_angstrom": [10.5, 10.5, 33.0], "elements": "O O Si O Si Si Si O O O O Si O O O O O O O Si O Si O Si O Si Si O O Si O Si O O O O O Si O O Si O Si Si O O Si O O O O Si Si O O O Si O Si O O O O O O O O Si O Si Si O O O O O Hf O O Hf Hf Hf O O Hf O O O O O Hf O O Hf Hf Hf Hf O O O O O Hf O Hf O O O Hf O O O O O O O Hf Hf Hf Hf Hf O Hf Hf O O O O O O Hf O O Hf O O O Hf O O Hf O O O W W O O O W O O O O O O O O W O O O W W O O O O W O O O O O O O W O O O W O W O O O O W O O O W", "tags": "101011100100100101101010100100100100001110111010000001001110011101100010112121111111211222211212121111211221211222221111112121111111211112211111111111111111111111111111111111111111111111111111", "positions_angstrom": [[3.475, 1.331, 9.912], [4.858, 1.587, 7.545], [4.13, 7.655, 10.008], [4.294, 5.002, 6.623], [9.072, 0.442, 13.978], [2.53, 1.288, 11.236], [1.995, 8.953, 11.936], [9.667, 4.363, 6.028], [8.791, 8.791, 8.171], [0.076, 0.22, 14.772], [9.619, 6.216, 7.691], [8.195, 3.984, 6.648], [4.8, 6.279, 10.646], [8.882, 0.385, 5.076], [7.023, 5.058, 6.292], [7.781, 0.441, 14.996], [2.601, 3.229, 5.812], [5.545, 9.827, 12.655], [8.367, 2.395, 10.644], [2.325, 1.642, 5.912], [9.653, 4.43, 10.506], [7.65, 1.052, 5.922], [2.797, 8.085, 10.798], [9.894, 7.629, 8.427], [0.099, 1.97, 16.735], [5.708, 5.776, 6.88], [1.197, 8.036, 6.152], [9.113, 6.662, 12.356], [0.794, 8.129, 7.749], [0.125, 5.529, 6.597], [5.282, 8.793, 10.221], [8.999, 10.402, 8.177], [2.305, 1.253, 7.516], [0.666, 8.305, 12.521], [0.942, 1.291, 5.17], [7.701, 0.554, 7.474], [5.988, 5.991, 8.468], [3.509, 1.893, 8.422], [6.818, 0.395, 10.649], [7.698, 8.699, 11.478], [6.181, 5.708, 10.006], [0.524, 9.231, 5.299], [6.29, 9.502, 11.257], [4.163, 10.414, 13.273], [7.568, 8.838, 16.505], [8.339, 3.732, 8.245], [7.606, 10.477, 16.522], [3.242, 3.494, 8.432], [4.696, 9.592, 6.988], [5.389, 7.23, 6.218], [7.774, 2.646, 5.869], [4.857, 0.524, 6.287], [4.173, 8.086, 6.896], [7.52, 6.528, 10.29], [3.883, 7.493, 8.39], [3.593, 0.827, 5.303], [8.267, 3.768, 9.883], [1.666, 10.422, 11.262], [8.587, 7.422, 11.02], [1.544, 5.079, 7.257], [6.196, 0.616, 5.389], [8.909, 0.563, 12.369], [6.734, 4.22, 10.289], [9.875, 7.558, 10.046], [0.556, 6.672, 5.531], [9.295, 0.254, 9.715], [1.38, 5.67, 11.142], [10.387, 0.167, 5.656], [2.803, 8.039, 6.035], [2.924, 4.26, 7.027], [8.357, 0.845, 10.894], [10.269, 0.291, 7.267], [4.995, 2.793, 24.767], [8.588, 0.936, 25.099], [6.089, 4.525, 26.1], [2.4, 3.031, 21.429], [1.814, 6.271, 27.077], [5.028, 6.326, 24.704], [2.494, 7.357, 17.166], [1.773, 6.114, 23.114], [4.266, 3.987, 21.403], [3.524, 8.178, 21.206], [0.765, 0.13, 18.419], [8.483, 8.076, 25.09], [9.5, 1.022, 26.855], [4.802, 9.688, 21.421], [10.304, 6.792, 23.112], [6.088, 1.024, 26.107], [8.286, 2.772, 27.201], [3.144, 8.023, 27.038], [6.977, 6.277, 25.482], [0.014, 4.284, 13.316], [3.111, 1.024, 23.408], [1.815, 9.768, 27.08], [4.028, 8.024, 25.159], [6.978, 2.773, 25.482], [1.839, 2.805, 23.303], [8.284, 6.267, 27.197], [3.306, 4.525, 23.267], [0.725, 4.413, 23.871], [6.005, 4.505, 22.618], [2.279, 5.074, 15.875], [9.501, 4.523, 26.842], [5.335, 2.28, 21.349], [5.873, 0.481, 22.343], [3.14, 1.02, 27.028], [0.063, 2.764, 26.138], [2.583, 6.327, 21.311], [6.978, 9.774, 25.485], [8.518, 4.422, 25.009], [2.554, 6.307, 25.165], [8.283, 9.768, 27.208], [0.062, 6.27, 26.141], [0.062, 9.768, 26.15], [6.087, 8.024, 26.109], [0.775, 4.518, 27.915], [4.125, 4.559, 25.227], [4.093, 1.068, 25.259], [7.366, 3.034, 21.317], [9.372, 4.86, 23.076], [9.682, 1.785, 18.803], [4.18, 6.092, 14.165], [9.5, 8.023, 26.85], [8.719, 8.094, 22.971], [3.142, 4.524, 27.027], [5.1, 7.041, 22.024], [2.604, 2.792, 25.241], [2.566, 9.764, 25.245], [2.202, 8.676, 19.46], [2.745, 8.099, 23.296], [0.795, 6.33, 16.669], [5.04, 9.834, 24.499], [0.774, 1.023, 27.924], [8.933, 0.946, 23.054], [7.624, 6.302, 23.492], [0.5, 4.942, 21.434], [7.031, 2.006, 23.524], [1.814, 2.77, 27.075], [0.773, 8.017, 27.922], [7.408, 9.768, 23.408], [1.565, 10.077, 23.484], [1.062, 5.696, 18.692], [10.079, 9.603, 23.038], [0.502, 1.324, 23.532], [9.813, 7.565, 13.811], [0.672, 4.222, 11.657], [4.76, 3.532, 14.867], [3.301, 4.419, 19.625], [1.934, 9.811, 21.538], [1.506, 4.527, 19.955], [7.651, 7.573, 21.349], [10.085, 8.483, 20.352], [6.18, 0.567, 17.054], [2.371, 10.362, 16.192], [1.736, 2.715, 14.733], [9.076, 9.183, 13.906], [2.544, 4.301, 12.885], [7.352, 3.051, 16.146], [0.643, 10.396, 16.48], [7.596, 0.867, 21.407], [4.764, 8.75, 16.701], [4.476, 7.582, 19.366], [6.486, 4.211, 15.228], [0.721, 9.732, 20.109], [4.496, 0.363, 14.8], [6.994, 7.095, 18.532], [3.89, 2.104, 16.944], [0.766, 6.98, 14.737], [6.564, 6.071, 21.594], [5.846, 5.052, 20.264], [6.582, 5.786, 16.226], [0.664, 3.115, 19.229], [7.3, 4.402, 13.743], [3.035, 9.264, 13.171], [3.714, 10.317, 18.307], [9.368, 6.622, 17.486], [0.089, 3.06, 15.163], [8.179, 2.742, 19.524], [9.137, 2.899, 22.459], [10.205, 0.745, 20.546], [7.725, 7.078, 16.997], [1.499, 2.573, 11.194], [4.37, 0.506, 16.663], [9.324, 2.163, 14.224], [0.239, 8.705, 16.643], [8.824, 0.376, 17.503], [8.663, 6.872, 14.992], [3.645, 8.401, 18.033], [3.587, 1.227, 12.479], [8.228, 4.959, 21.374], [10.236, 4.586, 16.038], [3.294, 4.656, 14.44]]}, "structure_after_r2SCAN": {"cell_angstrom": [10.5, 10.5, 33.0], "elements": "O O Si O Si Si Si O O O O Si O O O O O O O Si O Si O Si O Si Si O O Si O Si O O O O O Si O O Si O Si Si O O Si O O O O Si Si O O O Si O Si O O O O O O O O Si O Si Si O O O O O Hf O O Hf Hf Hf O O Hf O O O O O Hf O O Hf Hf Hf Hf O O O O O Hf O Hf O O O Hf O O O O O O O Hf Hf Hf Hf Hf O Hf Hf O O O O O O Hf O O Hf O O O Hf O O Hf O O O W W O O O W O O O O O O O O W O O O W W O O O O W O O O O O O O W O O O W O W O O O O W O O O W", "tags": "101011100100100101101010100100100100001110111010000001001110011101100010112121111111211222211212121111211221211222221111112121111111211112211111111111111111111111111111111111111111111111111111", "positions_angstrom": [[3.502, 1.322, 9.909], [4.858, 1.587, 7.545], [4.203, 7.692, 9.992], [4.294, 5.002, 6.623], [9.258, 0.469, 13.929], [2.605, 1.298, 11.257], [2.084, 8.972, 11.965], [9.667, 4.363, 6.028], [8.791, 8.791, 8.171], [0.276, 0.202, 14.697], [9.619, 6.216, 7.691], [8.195, 3.984, 6.648], [4.899, 6.348, 10.67], [8.882, 0.385, 5.076], [7.023, 5.058, 6.292], [7.975, 0.496, 14.95], [2.601, 3.229, 5.812], [5.591, 9.794, 12.62], [8.424, 2.425, 10.64], [2.325, 1.642, 5.912], [9.749, 4.431, 10.488], [7.65, 1.052, 5.922], [2.901, 8.139, 10.824], [9.894, 7.629, 8.427], [0.375, 2.002, 16.619], [5.708, 5.776, 6.88], [1.197, 8.036, 6.152], [9.17, 6.664, 12.312], [0.794, 8.129, 7.749], [0.125, 5.529, 6.597], [5.362, 8.836, 10.149], [8.999, 10.402, 8.177], [2.305, 1.253, 7.516], [0.775, 8.254, 12.513], [0.942, 1.291, 5.17], [7.701, 0.554, 7.474], [5.988, 5.991, 8.468], [3.509, 1.893, 8.422], [6.88, 0.428, 10.676], [7.748, 8.705, 11.471], [6.256, 5.758, 9.999], [0.524, 9.231, 5.299], [6.35, 9.514, 11.225], [4.254, 10.425, 13.274], [7.773, 8.885, 16.5], [8.339, 3.732, 8.245], [7.819, 10.513, 16.469], [3.242, 3.494, 8.432], [4.696, 9.592, 6.988], [5.389, 7.23, 6.218], [7.774, 2.646, 5.869], [4.857, 0.524, 6.287], [4.173, 8.086, 6.896], [7.615, 6.584, 10.178], [3.883, 7.493, 8.39], [3.593, 0.827, 5.303], [8.323, 3.797, 9.882], [1.721, 10.448, 11.327], [8.649, 7.45, 10.991], [1.544, 5.079, 7.257], [6.196, 0.616, 5.389], [9.04, 0.596, 12.332], [6.823, 4.288, 10.341], [9.951, 7.594, 10.042], [0.556, 6.672, 5.531], [9.331, 0.267, 9.701], [1.516, 5.669, 10.994], [10.387, 0.167, 5.656], [2.803, 8.039, 6.035], [2.924, 4.26, 7.027], [8.422, 0.876, 10.886], [10.269, 0.291, 7.267], [4.735, 2.662, 24.864], [8.385, 0.793, 25.205], [5.836, 4.381, 26.203], [2.461, 2.786, 21.511], [1.561, 6.127, 27.18], [4.792, 6.2, 24.794], [2.663, 7.393, 17.17], [1.562, 6.013, 23.181], [4.223, 3.771, 21.552], [3.414, 8.076, 21.182], [1.012, 0.258, 18.342], [8.233, 7.923, 25.197], [9.246, 0.879, 26.958], [4.639, 9.537, 21.666], [10.094, 6.638, 23.193], [5.835, 0.881, 26.21], [8.033, 2.628, 27.304], [2.891, 7.879, 27.141], [6.724, 6.133, 25.585], [0.195, 4.387, 13.291], [2.879, 0.883, 23.505], [1.562, 9.625, 27.183], [3.773, 7.894, 25.264], [6.725, 2.63, 25.585], [1.671, 2.689, 23.327], [8.03, 6.123, 27.3], [3.09, 4.449, 23.317], [0.521, 4.271, 24.001], [5.785, 4.437, 22.895], [2.494, 5.175, 15.768], [9.248, 4.379, 26.945], [5.384, 2.149, 21.306], [5.841, 0.424, 22.331], [2.887, 0.877, 27.131], [-0.19, 2.621, 26.241], [2.144, 6.424, 21.297], [6.725, 9.631, 25.588], [8.273, 4.25, 25.111], [2.299, 6.163, 25.266], [8.03, 9.625, 27.311], [-0.191, 6.126, 26.244], [-0.191, 9.625, 26.253], [5.834, 7.881, 26.212], [0.522, 4.374, 28.018], [3.868, 4.432, 25.319], [3.851, 0.923, 25.362], [7.415, 2.935, 21.004], [9.196, 4.674, 23.231], [9.969, 1.837, 18.652], [4.552, 6.048, 14.12], [9.247, 7.879, 26.953], [8.516, 7.974, 23.114], [2.889, 4.381, 27.13], [4.836, 6.665, 21.83], [2.343, 2.66, 25.32], [2.281, 9.617, 25.332], [2.356, 8.774, 19.411], [2.611, 7.949, 23.381], [0.979, 6.36, 16.648], [4.784, 9.663, 24.695], [0.521, 0.879, 28.027], [8.754, 0.828, 23.183], [7.438, 6.147, 23.605], [0.459, 4.677, 21.585], [6.752, 1.72, 23.702], [1.56, 2.626, 27.178], [0.52, 7.873, 28.025], [7.215, 9.624, 23.504], [1.393, 9.938, 23.511], [1.094, 5.823, 18.772], [9.879, 9.472, 23.066], [0.313, 1.205, 23.524], [9.882, 7.572, 13.766], [0.79, 4.269, 11.593], [4.93, 3.495, 14.747], [3.326, 4.568, 19.895], [1.733, 9.573, 21.58], [1.515, 4.684, 20.054], [7.424, 7.42, 21.526], [10.085, 8.541, 19.867], [6.394, 0.593, 17.016], [2.613, 10.369, 16.16], [1.979, 2.801, 14.625], [9.203, 9.21, 13.847], [2.735, 4.427, 12.793], [7.533, 3.15, 15.989], [0.874, 10.446, 16.407], [7.59, 0.77, 21.438], [5.017, 8.677, 16.727], [4.565, 7.565, 19.396], [6.621, 4.292, 15.095], [0.778, 9.745, 19.974], [4.677, 0.373, 14.782], [7.16, 7.092, 18.504], [4.14, 2.162, 16.91], [0.801, 7.006, 14.768], [6.447, 5.829, 21.793], [5.962, 4.615, 20.437], [6.693, 5.818, 16.183], [0.82, 3.238, 19.207], [7.44, 4.502, 13.618], [3.096, 9.298, 13.222], [3.969, 10.342, 18.274], [9.508, 6.629, 17.356], [0.327, 3.14, 15.047], [8.348, 2.666, 19.349], [8.885, 2.77, 22.537], [10.299, 0.756, 20.4], [7.851, 7.103, 16.95], [1.582, 2.597, 11.223], [4.585, 0.556, 16.641], [9.57, 2.186, 14.157], [0.443, 8.779, 16.664], [9.068, 0.436, 17.397], [8.696, 6.911, 14.918], [3.848, 8.417, 18.021], [3.682, 1.242, 12.482], [8.165, 4.856, 21.46], [10.458, 4.59, 16.034], [3.515, 4.692, 14.35]]}, "notes_on_the_results": {"note": "This is one small cell. Its step scatters from cell to cell by 0.6 to 1.2 V, depending on the layer, so only the mean of many is a prediction. A state's shares are as the DFT code divides it among the atoms, and another division would give other shares. In 25 of the 108 cells in the mean, cutting 3 bonds or fewer would part the two films. The other 83 have a mean shift of −0.36 ± 0.10 V."}, "run_times": ["melt and quench of 2 cells with the learned potential PET-MAD, 64 runs (192 atoms): 2,823 to 6,207 s each on 4 vCPUs (AMD EPYC, Intel Xeon).", "r²SCAN relaxation, 128 runs (192 atoms): 179 to 1,510 s each on 16 vCPUs (AMD EPYC, Intel Xeon).", "HSE06 single point, 4 runs (192 atoms): 663 to 1,367 s each on 16 vCPUs (AMD EPYC, Intel Xeon)."]}